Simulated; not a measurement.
{"formula": "HfPtSi", "space_group": "Pnma", "property": "vacancy", "of": {"defect": "Hf vacancy", "charge": 0}, "method": {"name": "r²SCAN supercell, relaxed in a fixed cell", "program": "dft", "known_error": "In 25 pure metals the vacancy's energy was 0.3 eV from the measured one on average and up to 1.1 eV off; no alloy or metallic compound was checked, and of magnetic compounds only two oxides, whose O vacancies were 0.3 and 0.9 eV too high."}, "notes": ["It is in a supercell of 48 atoms that repeats every 10.0 Å.", "In the compound the chemical potential of Hf is at most its element's, and wherever it is lower, the vacancy costs less by as much.", "The values leave out spin–orbit coupling."], "values": {"formation_energy_with_its_atom_put_in_its_element_eV": 3.62, "the_same_with_no_atom_moved_eV": 3.95, "element_as": "hcp Hf (space group P6_3/mmc)", "change_of_net_moment_muB": 0.0}, "structure": {"cell": {"a": 6.565, "b": 3.887, "c": 7.524}, "sites": [["Hf", "4c", 0.0251, 0.25, 0.177], ["Pt", "4c", 0.145, 0.25, 0.5656], ["Si", "4c", 0.2611, 0.25, 0.8776]], "relaxed_in": "r²SCAN", "starting_structure": "a measured one from the Crystallography Open Database"}, "ground_state": {"method": "r²SCAN", "program": "dft", "energy_above_hull_meV_per_atom": 0, "magnetic_order": "none"}, "notes_on_the_results": {"notes": ["Relaxing moves the nearest atoms: 5 Si by 0.09 Å inwards on average; 6 Pt by between 0.09 Å inwards and 0.04 Å outwards.", "A learned potential (PET-OMat) gave DFT its first guess, and found no other low minimum by pushing the atoms around this vacancy."]}, "run_times": {"this_property": ["The learned potential PET-OMat, relaxations of a supercell with a vacancy (47 atoms, 1 defect position): 27 s on 16 vCPUs (AMD EPYC).", "r²SCAN relaxation in a fixed cell, 2 runs (3×3×3 k-mesh): 54 s (47 atoms, 5 steps) and 54 s (48 atoms, 4 steps) on 16 vCPUs (AMD EPYC).", "r²SCAN single point, 4 runs (47 atoms): from 37 s (3×3×3 k-mesh) to 2.5 min (6×6×6 k-mesh) on 16 vCPUs (AMD EPYC), summing to 5.5 min.", "r²SCAN single point, 2 runs (12 atoms): 15 s (108 k-points) and 41 s (864 k-points) on 4 vCPUs.", "Together these used 2.1 vCPU-hours.", "Its runs, timed or not, include those on the perfect crystal, but not any shared ones behind its element's energy."]}}